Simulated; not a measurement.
{"material": "amorphous SiO₂/largely crystalline HfO₂ with an oxide layer of 50% Gd and 50% Zr", "family": "dipole layers between amorphous silica and largely crystalline hafnia", "design": {"dopant": "Gd", "codopant": "Zr", "share": 50}, "added_cations_1e14_per_cm2": {"Gd": 3.63, "Zr": 3.63}, "method": "Learned potentials made this structure. NEP89 quenched the two films, and PET-MAD relaxed them, and then, with every mass set to 25 u, melted the middle of the stack at 5000 K, held it at 3200 K for 4.5 ps, cooled it to 1400 K in 9 ps and then to 100 K, and relaxed it. r²SCAN in VASP at 420 eV (PAW, Γ point, dipole correction) then relaxed it for up to 12 steps, towards 0.12 eV/Å. Atoms tagged 0 stayed where the potentials put them, and those tagged 2 moved as one body. A threshold shift is the vacuum step of a blank, which is the same stack with a layer of HfO₂, less this stack's. The learned potential is poor for open 4f shells, so it melted Y in place of Gd, and only the DFT relaxation tells the two apart. There Gd is trivalent, with its 4f electrons held in the core, so their levels are left out of the gap. Our DFT code has no PAW file of Eu, Gd or Yb with 4f in the core, so VASP calculated these cells. The undoped ones are our DFT code's.", "check_against_measurements": "This method missed its check: for six elements, differences between mean shifts were 0.32 V off, where 0.25 was allowed and predicting no change gives 0.44. That supports a large change's direction, and not its size. The other quantities are unchecked. Measured with Gd alone, in other stacks: about −0.35 V from a cap of unknown dose, though +0.11 V without the gate's silicon overlayer (Caraveo-Frescas et al., Applied Physics Letters, 2012). No measured shift was compared for Zr.", "limits": "There is no silicon channel, gate metal or fixed charge, and the layer was put at the interface by hand. The potentials have no explicit long-range electrostatics. PET-MAD's energies favour large dipoles more than r²SCAN's do, so it probably exaggerates differences between layers. The slab's free faces can set its gap. The melt's height is fixed by an assumed volume for each oxide, which the added thickness mostly repeats.", "note": "This is one small glass. Its step scatters from glass to glass by 0.6 to 1.2 V, depending on the layer, so only the mean of many is a prediction. A state's shares are of its weight inside VASP's PAW spheres, and another division would give other shares.", "zero_of_the_shifts": "The blank only adds HfO₂ to HfO₂, which should shift nothing, yet its vacuum step lies 0.26 ± 0.05 V from that of the stack with no layer, for an unknown cause. So the zero of these shifts is unsure by about that much, and those from the blank were mostly more negative than the measured ones. This layer's mean shift is negative from the blank and positive from the stack with no layer, so the calculation doesn't show which way it moves a threshold.", "threshold_shift_of_all_cells_V": {"mean": -0.202, "standard_error": 0.063, "cells": 128, "mean_from_the_stack_with_no_layer": 0.063}, "r2SCAN": {"vacuum_step_hafnia_less_silica_eV": -2.8, "slab_gap_eV": 3.296, "highest_filled_state_shares": {"Si": 0.01, "O": 0.95, "Hf": 0.0, "Zr": 0.0, "Gd": 0.04}, "lowest_empty_state_shares": {"Si": 0.0, "O": 0.14, "Hf": 0.85, "Zr": 0.0, "Gd": 0.0}, "threshold_shift_V": 1.256, "largest_force_left_eV_per_angstrom": 0.131, "dopants": {"Gd": {"effective_coordination_number": 5.43, "oxygen_bond_angstrom": 2.28, "share_of_its_oxygens_on_Si": 0.71, "share_of_its_oxygens_on_Hf": 0.35}, "Zr": {"effective_coordination_number": 5.26, "oxygen_bond_angstrom": 2.069, "share_of_its_oxygens_on_Si": 0.33, "share_of_its_oxygens_on_Hf": 0.56}}, "Si_O_Si_bridges": 39, "oxygens_on_one_Si": 19, "O_O_bonds": 0}, "structure_from_the_learned_potentials": {"cell_angstrom": [10.5, 10.5, 29.0], "elements": "Si O Si Si Si O O O O Si O O Si O O O O O Si O O Si O O Si Si O Si O Si O O O O Si O O Si O Si O O O Si Si O Si Si Si O Si O O O Si O O O O O O O O Si O O O O O Si O O Hf O Hf O O O O O O Hf O O O Hf Hf O Hf O O Hf Hf Hf O O Hf O Hf O O Hf Hf Hf O Hf O O O Hf O O Hf Hf Hf O O O O O O Hf O O Hf O O O O O O O O O O Hf O O Hf Hf O O O O O Zr O Gd Zr O O O O Zr Gd O O O Zr O O O O Gd Gd O", "tags": "0000100111000100000111001101100111011011100001101100001110011011110010002212121222122121222221112111211221222211221221211221112222211111121111111111111111111111111111", "positions_angstrom": [[8.664, 9.329, 6.198], [10.185, 8.838, 6.137], [7.684, 6.596, 6.051], [7.259, 2.282, 8.477], [8.967, 9.112, 11.041], [2.057, 10.131, 6.119], [5.978, 1.662, 7.683], [2.929, 6.814, 14.797], [3.944, 5.276, 12.856], [2.661, 2.303, 9.128], [9.453, 3.037, 5.204], [3.985, 9.291, 7.594], [4.941, 5.082, 6.224], [9.99, 1.813, 11.108], [10.035, 4.465, 7.453], [1.264, 8.725, 8.183], [8.048, 9.364, 7.718], [1.68, 3.224, 8.25], [7.469, 8.053, 8.518], [3.423, 7.846, 12.375], [3.252, 7.629, 9.375], [4.284, 0.14, 14.035], [6.226, 5.941, 5.708], [8.746, 0.332, 5.588], [5.202, 4.311, 9.138], [4.616, 4.753, 17.428], [8.416, 2.32, 7.362], [8.442, 1.469, 11.295], [4.029, 3.195, 9.436], [5.539, 1.998, 6.137], [4.389, 0.881, 5.867], [1.004, 1.83, 16.556], [10.129, 9.989, 10.328], [7.649, 1.579, 9.88], [3.386, 0.126, 6.908], [1.898, 1.712, 10.437], [0.363, 4.857, 9.862], [2.026, 5.938, 6.072], [7.818, 2.176, 12.638], [4.845, 8.59, 11.89], [6.709, 3.734, 8.901], [6.88, 1.986, 5.215], [7.811, 8.13, 5.45], [4.512, 8.522, 8.895], [0.859, 4.606, 8.367], [8.152, 5.135, 12.642], [0.753, 0.64, 11.04], [1.22, 8.806, 6.561], [2.925, 6.464, 13.218], [5.432, 5.208, 10.461], [9.922, 4.499, 5.824], [8.8, 5.603, 5.429], [1.813, 5.718, 7.673], [5.887, 7.891, 8.377], [1.57, 7.166, 15.697], [2.012, 3.573, 14.458], [5.081, 9.932, 12.787], [4.932, 5.23, 7.828], [3.539, 5.602, 5.606], [2.011, 9.71, 10.634], [0.789, 0.27, 12.671], [0.9, 5.006, 5.308], [4.949, 9.143, 10.37], [1.808, 8.388, 9.645], [8.058, 8.184, 10.025], [4.286, 4.497, 15.92], [4.967, 3.49, 5.913], [1.839, 7.519, 5.819], [6.011, 3.834, 17.884], [8.409, 1.913, 5.791], [7.998, 6.759, 7.666], [3.024, 1.074, 8.152], [6.316, 5.297, 22.27], [7.428, 3.547, 21.979], [3.866, 10.222, 19.759], [10.149, 0.045, 21.782], [9.477, 8.107, 12.193], [7.758, 1.798, 23.793], [8.797, 9.236, 19.732], [4.949, 1.794, 23.745], [10.148, 3.54, 21.778], [3.652, 0.044, 23.369], [3.624, 4.077, 18.541], [2.18, 0.044, 21.977], [7.429, 0.049, 21.98], [1.66, 7.138, 19.101], [1.064, 1.794, 22.259], [1.084, 5.364, 20.135], [1.066, 8.794, 22.261], [2.508, 8.795, 23.791], [2.507, 1.797, 23.785], [8.904, 3.544, 23.367], [1.066, 5.293, 22.26], [7.856, 3.828, 14.319], [5.247, 0.062, 18.419], [3.582, 8.142, 19.562], [6.317, 8.798, 22.268], [0.839, 8.401, 14.922], [8.986, 7.206, 19.838], [10.263, 10.377, 17.451], [4.9, 0.047, 21.786], [5.075, 3.29, 19.794], [10.323, 3.776, 19.519], [8.903, 0.047, 23.368], [7.76, 5.295, 23.796], [5.634, 1.153, 16.655], [10.202, 1.795, 23.738], [4.95, 5.296, 23.744], [2.178, 7.044, 21.978], [6.314, 1.798, 22.269], [7.326, 6.914, 18.664], [2.195, 0.121, 18.731], [3.652, 7.043, 23.37], [3.65, 3.544, 23.369], [5.389, 7.107, 19.551], [10.147, 7.043, 21.778], [4.95, 8.794, 23.741], [5.833, 5.227, 20.2], [2.507, 5.294, 23.79], [3.68, 1.845, 19.864], [3.851, 1.926, 16.873], [8.906, 7.045, 23.369], [7.76, 8.801, 23.795], [1.162, 3.849, 17.983], [0.067, 10.492, 19.39], [7.427, 0.427, 17.396], [4.899, 7.045, 21.785], [10.202, 5.292, 23.735], [4.899, 3.545, 21.786], [2.179, 3.546, 21.973], [10.202, 8.79, 23.737], [0.866, 1.962, 19.975], [0.952, 8.719, 20.161], [6.156, 8.909, 20.186], [7.736, 5.092, 15.877], [7.307, 0.1, 19.379], [10.27, 7.042, 18.467], [7.428, 7.048, 21.985], [2.362, 2.17, 18.209], [7.723, 4.993, 17.826], [6.395, 1.814, 20.16], [4.404, 1.734, 13.809], [5.971, 7.512, 12.316], [2.093, 7.446, 17.212], [5.454, 10.339, 15.202], [9.127, 1.466, 16.84], [1.387, 6.274, 12.809], [1.19, 8.64, 12.527], [0.689, 3.883, 15.893], [8.094, 10.353, 11.766], [5.958, 4.138, 13.663], [0.865, 7.459, 10.527], [9.566, 3.068, 15.103], [6.169, 5.538, 12.222], [0.877, 0.079, 15.126], [2.865, 10.073, 14.355], [7.01, 2.153, 15.45], [8.968, 1.314, 19.225], [3.95, 3.632, 14.2], [9.115, 3.498, 17.748], [8.771, 5.091, 19.717], [0.621, 5.851, 15.752], [4.873, 6.28, 17.796], [7.403, 0.413, 13.925], [10.177, 5.921, 11.5], [9.159, 0.382, 15.069]]}, "structure_after_r2SCAN": {"cell_angstrom": [10.5, 10.5, 29.0], "elements": "Si O Si Si Si O O O O Si O O Si O O O O O Si O O Si O O Si Si O Si O Si O O O O Si O O Si O Si O O O Si Si O Si Si Si O Si O O O Si O O O O O O O O Si O O O O O Si O O Hf O Hf O O O O O O Hf O O O Hf Hf O Hf O O Hf Hf Hf O O Hf O Hf O O Hf Hf Hf O Hf O O O Hf O O Hf Hf Hf O O O O O O Hf O O Hf O O O O O O O O O O Hf O O Hf Hf O O O O O Zr O Gd Zr O O O O Zr Gd O O O Zr O O O O Gd Gd O", "tags": "0000100111000100000111001101100111011011100001101100001110011011110010002212121222122121222221112111211221222211221221211221112222211111121111111111111111111111111111", "positions_angstrom": [[8.664, 9.329, 6.198], [10.185, 8.838, 6.137], [7.684, 6.596, 6.051], [7.259, 2.282, 8.477], [9.024, 9.113, 11.012], [2.057, 10.131, 6.119], [5.978, 1.662, 7.683], [2.996, 7.007, 14.716], [4.084, 5.317, 12.92], [2.692, 2.321, 9.108], [9.453, 3.037, 5.204], [3.985, 9.291, 7.594], [4.941, 5.082, 6.224], [10.057, 1.822, 11.037], [10.035, 4.465, 7.453], [1.264, 8.725, 8.183], [8.048, 9.364, 7.718], [1.68, 3.224, 8.25], [7.469, 8.053, 8.518], [3.52, 7.856, 12.307], [3.262, 7.629, 9.387], [4.466, 0.151, 14.005], [6.226, 5.941, 5.708], [8.746, 0.332, 5.588], [5.21, 4.318, 9.128], [4.957, 5.21, 17.216], [8.416, 2.32, 7.362], [8.513, 1.477, 11.236], [4.055, 3.199, 9.426], [5.539, 1.998, 6.137], [4.389, 0.881, 5.867], [1.199, 2.187, 16.512], [10.192, 9.994, 10.322], [7.672, 1.574, 9.863], [3.386, 0.126, 6.908], [1.967, 1.744, 10.433], [0.393, 4.853, 9.864], [2.026, 5.938, 6.072], [7.948, 2.191, 12.605], [4.936, 8.61, 11.846], [6.721, 3.735, 8.921], [6.88, 1.986, 5.215], [7.811, 8.13, 5.45], [4.512, 8.522, 8.895], [0.859, 4.606, 8.367], [8.19, 5.146, 12.516], [0.836, 0.662, 10.997], [1.22, 8.806, 6.561], [3.024, 6.491, 13.186], [5.422, 5.248, 10.43], [9.922, 4.499, 5.824], [8.8, 5.603, 5.429], [1.813, 5.718, 7.673], [5.887, 7.891, 8.377], [1.703, 7.424, 15.655], [2.213, 3.81, 14.487], [5.237, 9.924, 12.766], [4.932, 5.23, 7.828], [3.539, 5.602, 5.606], [2.055, 9.746, 10.601], [0.902, 0.356, 12.643], [0.9, 5.006, 5.308], [4.974, 9.19, 10.338], [1.828, 8.409, 9.636], [8.104, 8.183, 10.014], [4.626, 4.945, 15.722], [4.967, 3.49, 5.913], [1.839, 7.519, 5.819], [6.364, 4.322, 17.706], [8.409, 1.913, 5.791], [7.998, 6.759, 7.666], [3.024, 1.074, 8.152], [6.708, 5.742, 22.026], [7.82, 3.992, 21.736], [4.003, 10.652, 19.595], [10.541, 0.49, 21.538], [9.515, 8.164, 12.22], [8.15, 2.243, 23.55], [9.207, 9.673, 19.59], [5.341, 2.24, 23.502], [10.54, 3.985, 21.534], [4.044, 0.49, 23.125], [3.98, 4.482, 18.316], [2.571, 0.489, 21.733], [7.821, 0.495, 21.736], [2.025, 7.562, 18.982], [1.456, 2.24, 22.015], [1.467, 5.771, 19.933], [1.458, 9.24, 22.018], [2.899, 9.241, 23.548], [2.899, 2.242, 23.541], [9.296, 3.99, 23.123], [1.458, 5.738, 22.016], [7.994, 3.873, 14.124], [5.484, 0.429, 18.358], [3.976, 8.583, 19.379], [6.709, 9.244, 22.024], [0.917, 8.63, 14.908], [9.215, 7.634, 19.628], [10.512, 10.659, 17.263], [5.292, 0.493, 21.542], [5.423, 3.723, 19.556], [10.67, 4.192, 19.301], [9.295, 0.492, 23.125], [8.152, 5.741, 23.552], [5.849, 1.302, 16.53], [10.593, 2.241, 23.494], [5.342, 5.741, 23.501], [2.57, 7.49, 21.734], [6.705, 2.243, 22.025], [7.679, 7.295, 18.345], [2.504, 0.588, 18.412], [4.044, 7.489, 23.126], [4.042, 3.99, 23.125], [5.761, 7.539, 19.301], [10.538, 7.489, 21.534], [5.342, 9.24, 23.498], [6.188, 5.679, 19.986], [2.899, 5.74, 23.547], [4.01, 2.284, 19.62], [4.162, 2.361, 16.546], [9.298, 7.49, 23.126], [8.152, 9.246, 23.552], [1.507, 4.28, 17.808], [0.404, 10.904, 19.146], [7.67, 0.658, 17.292], [5.291, 7.49, 21.541], [10.594, 5.738, 23.491], [5.291, 3.99, 21.543], [2.571, 3.992, 21.73], [10.594, 9.235, 23.494], [1.216, 2.383, 19.761], [1.482, 9.274, 19.968], [6.681, 9.234, 19.975], [7.974, 5.274, 15.602], [7.649, 0.494, 19.257], [10.643, 7.596, 18.421], [7.82, 7.494, 21.742], [2.698, 2.627, 17.965], [8.099, 5.382, 17.52], [6.76, 2.269, 19.931], [4.565, 1.741, 13.779], [6.084, 7.543, 12.236], [2.384, 7.765, 17.097], [5.634, 10.39, 15.197], [9.325, 1.751, 16.659], [1.489, 6.255, 12.782], [1.254, 8.683, 12.543], [0.786, 4.176, 15.791], [8.154, 10.372, 11.71], [6.082, 4.081, 13.579], [0.878, 7.5, 10.53], [9.743, 3.221, 14.932], [6.174, 5.563, 12.175], [1.098, 0.336, 15.033], [3.055, 10.077, 14.342], [7.226, 2.27, 15.387], [9.295, 1.709, 18.984], [4.16, 3.643, 14.312], [9.48, 3.889, 17.514], [9.16, 5.531, 19.461], [0.698, 6.154, 15.796], [5.154, 6.742, 17.601], [7.592, 0.37, 13.876], [10.214, 5.927, 11.5], [9.363, 0.568, 14.975]]}, "run_times": ["melt and quench of 2 cells with the learned potential PET-MAD, 64 runs (166 atoms): 2,068 to 4,930 s each on 4 vCPUs (AMD EPYC, Intel Xeon).", "r²SCAN relaxation in VASP, 128 runs (166 atoms): 1,004 to 11,550 s each on 16 vCPUs (AMD EPYC, Intel Xeon).", "HSE06 single point in VASP, 4 runs (166 atoms): 1,607 to 2,056 s each on 16 vCPUs (AMD EPYC, Intel Xeon)."]}